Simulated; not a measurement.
{"series": "2 H at the O vacancy of amorphous SiO₂ in a stack of amorphous HfO₂ on amorphous SiO₂, by its depth at interface 1, amorphous HfO₂ under amorphous SiO₂", "what_changes": "its depth, and with it the local bonds and strain, which differ from site to site", "about": "These values are gathered from the members' own records, and the series may have further members that aren't given here. A pair of members is compared in the methods that have both. The methods disagree on it if two put it in opposite orders, each by more than any stated margin, and it's otherwise too close to tell if one is within that margin. Signs are counted likewise. A percentage is null where the mean size is within the margin. Agreement between methods doesn't show that they're right.", "quantities": [{"quantity": "the binding energy against the free atoms or radicals, in eV, with the Fermi level at mid-gap in amorphous HfO₂"}, {"quantity": "the energy that passivation takes up, in eV, with atoms exchanged with their elements and the Fermi level at mid-gap in amorphous HfO₂"}, {"quantity": "the level +4/+3 with the passivant, in eV over the valence edge of amorphous HfO₂", "methods_and_checks": ["Plane-wave PAW DFT, with waves that fade out about a cutoff of 510 eV and end at 561, the one k-point (¼, ¼, ¼) and 0.01 eV of Gaussian smearing. The meta-GGA r²SCAN and the screened hybrid HSE06 each relaxed all the atoms, at a fixed lattice. The learned potential PET-MAD proposed the forms. Each defect is in its lowest held charge, and a group such as OH is whole unless a note says otherwise. A layer's band edges are calculated apart, in the same functional on a k-mesh, and lined up by the potential at its inner atoms. They are the bulk material's, and lack a thin layer's confinement, though a monolayer's are those of the lone sheet. A crystal's have r²SCAN's shift from spin–orbit coupling, which nothing else has, and a glass's lie in the tails of its bands. Against 10 measured activation energies of H₂'s reaction with dangling bonds and of the H's loss, with zero-point terms, HSE06 was 0.35 eV off on average (16% of their size). That missed our marks, but beat predicting no change between like cases. The others' mean misses were: HISS 0.36 eV (17%), r²SCAN 0.39 eV (18%). At the Si and Ge of a channel, its barriers counted from H₂ in the gas were on average 0.33 eV too low (21%), and its energies to free an H atom 0.48 eV too high (18%). Some of the measured barriers count from H₂ dissolved in the oxide, which could move that first error by 0.1 eV (6%) either way. Those are all in Si, SiGe, SiC or SiO₂, and no other material's, passivant's or step's energy was checked. r²SCAN's anharmonic X–H stretches were on average 2.6% from 12 measured ones, some of them on free surfaces. That failed our check, as it did no better between like cases than predicting no change. Against 10 measured levels of dangling bonds at Si and SiC under SiO₂, HSE06 was 0.58 eV off on average (28% of the gap). That failed our check, as it did no better between like cases than predicting no change. On Si its +1/0 levels were on average 0.31 eV too low (28%), and its 0/−1 levels 0.13 eV too high (12%). On SiC those of a C adatom over a second-layer C, which may not be the measured centre, were 2.01 eV too high (62%). Against 46 measured levels of main-group defects in bulk crystals, placed in the middle of such stacks' channels, HSE06 gave a value for 43, and was 0.13 eV off on average (7% of the gap). That missed our marks, but beat predicting no change between like cases. Against 24 measured levels of transition metals placed likewise, HSE06 was 0.18 eV off on average (13% of the gap). That passed our check. Against 9 measured levels in insulators, which are less surely assigned, HSE06 gave a value for 7, and was 0.54 eV off on average (8% of the insulator's calculated gap), mostly too low. That missed our marks, but beat predicting no change between like cases. Against 36 measured valence offsets at insulators, HSE06 was 0.73 eV off on average (36% of their size), mostly too low. That missed our marks, but beat predicting no change between like cases. HSE06's isotropic hyperfine couplings were a median of 22% from 9 measured ones. That missed our marks, but beat predicting no change between like cases. For amorphous HfO₂ on amorphous SiO₂, the HSE06 barrier for holes from amorphous HfO₂ into amorphous SiO₂, as a mean over its interfaces, is 0.37 eV (36%) under the median of 2 laboratories' measurements."], "members": [{"member": "at a depth of -0.3 Å (O71, which was bonded to one Hf and one Si)", "note": "In HSE06 these two charges are never the lowest together. In HSE06's charge +4 the passivant has left the vacancy's neighbours, and bonds only to O193 and O179. That charge's energies and levels are those of the open vacancy with the passivant beside it. In HSE06's charge +3 the passivant has left the vacancy's neighbours, and bonds only to O193 and O179. That charge's energies and levels are those of the open vacancy with the passivant beside it. With the passivant: In r²SCAN charge +4 lies 1.02 eV lower, by its relaxation alone, once the defect has moved to a site nearby, which isn't counted here. With the passivant: In HSE06 the far atoms' potential fits the model of charge +4 poorly, so its correction is less sure.", "HSE06": 4.27, "HISS": 4.86, "TASK": 3.88, "r²SCAN": 3.48}, {"member": "at a depth of 5.5 Å (O168, which was bonded to two Si)", "note": "In HSE06 these two charges are never the lowest together. In HSE06's charge +4 the passivant has left the vacancy's neighbours, and bonds only to O165 and O216. That charge's energies and levels are those of the open vacancy with the passivant beside it. In HSE06's charge +3 the passivant has left the vacancy's neighbours, and bonds only to O165 and O216. That charge's energies and levels are those of the open vacancy with the passivant beside it. In HSE06's charge +2 the passivant has left the vacancy's neighbours, and bonds only to O165 and O216. That charge's energies and levels are those of the open vacancy with the passivant beside it. With the passivant: In charge +2 the atoms ended in different forms in HSE06 and r²SCAN, so part of their difference is one of structure.", "HSE06": 2.19, "HISS": 2.8, "TASK": 1.63, "r²SCAN": 1.34}], "agreement": {"margin": 0.05, "HISS against HSE06": {"on_each_member's_sign": {"agree": 2, "disagree": 0}, "on_each_pair's_order": {"agree": 1, "disagree": 0}, "mean_difference": 0.6, "mean_absolute_difference_as_percent_of_the_mean_size": 18.6, "mean_absolute_difference_in_changes_between_members_as_percent_of_their_mean_size": 1.0}, "TASK against HSE06": {"on_each_member's_sign": {"agree": 2, "disagree": 0}, "on_each_pair's_order": {"agree": 1, "disagree": 0}, "mean_difference": -0.475, "mean_absolute_difference_as_percent_of_the_mean_size": 14.7, "mean_absolute_difference_in_changes_between_members_as_percent_of_their_mean_size": 8.2}, "r²SCAN against HSE06": {"on_each_member's_sign": {"agree": 2, "disagree": 0}, "on_each_pair's_order": {"agree": 1, "disagree": 0}, "mean_difference": -0.82, "mean_absolute_difference_as_percent_of_the_mean_size": 25.4, "mean_absolute_difference_in_changes_between_members_as_percent_of_their_mean_size": 2.9}}}, {"quantity": "the level +4/+2 with the passivant, in eV over the valence edge of amorphous HfO₂", "methods_and_checks": ["Plane-wave PAW DFT, with waves that fade out about a cutoff of 510 eV and end at 561, the one k-point (¼, ¼, ¼) and 0.01 eV of Gaussian smearing. The meta-GGA r²SCAN and the screened hybrid HSE06 each relaxed all the atoms, at a fixed lattice. The learned potential PET-MAD proposed the forms. Each defect is in its lowest held charge, and a group such as OH is whole unless a note says otherwise. A layer's band edges are calculated apart, in the same functional on a k-mesh, and lined up by the potential at its inner atoms. They are the bulk material's, and lack a thin layer's confinement, though a monolayer's are those of the lone sheet. A crystal's have r²SCAN's shift from spin–orbit coupling, which nothing else has, and a glass's lie in the tails of its bands. Against 10 measured activation energies of H₂'s reaction with dangling bonds and of the H's loss, with zero-point terms, HSE06 was 0.35 eV off on average (16% of their size). That missed our marks, but beat predicting no change between like cases. The others' mean misses were: HISS 0.36 eV (17%), r²SCAN 0.39 eV (18%). At the Si and Ge of a channel, its barriers counted from H₂ in the gas were on average 0.33 eV too low (21%), and its energies to free an H atom 0.48 eV too high (18%). Some of the measured barriers count from H₂ dissolved in the oxide, which could move that first error by 0.1 eV (6%) either way. Those are all in Si, SiGe, SiC or SiO₂, and no other material's, passivant's or step's energy was checked. r²SCAN's anharmonic X–H stretches were on average 2.6% from 12 measured ones, some of them on free surfaces. That failed our check, as it did no better between like cases than predicting no change. Against 10 measured levels of dangling bonds at Si and SiC under SiO₂, HSE06 was 0.58 eV off on average (28% of the gap). That failed our check, as it did no better between like cases than predicting no change. On Si its +1/0 levels were on average 0.31 eV too low (28%), and its 0/−1 levels 0.13 eV too high (12%). On SiC those of a C adatom over a second-layer C, which may not be the measured centre, were 2.01 eV too high (62%). Against 46 measured levels of main-group defects in bulk crystals, placed in the middle of such stacks' channels, HSE06 gave a value for 43, and was 0.13 eV off on average (7% of the gap). That missed our marks, but beat predicting no change between like cases. Against 24 measured levels of transition metals placed likewise, HSE06 was 0.18 eV off on average (13% of the gap). That passed our check. Against 9 measured levels in insulators, which are less surely assigned, HSE06 gave a value for 7, and was 0.54 eV off on average (8% of the insulator's calculated gap), mostly too low. That missed our marks, but beat predicting no change between like cases. Against 36 measured valence offsets at insulators, HSE06 was 0.73 eV off on average (36% of their size), mostly too low. That missed our marks, but beat predicting no change between like cases. HSE06's isotropic hyperfine couplings were a median of 22% from 9 measured ones. That missed our marks, but beat predicting no change between like cases. For amorphous HfO₂ on amorphous SiO₂, the HSE06 barrier for holes from amorphous HfO₂ into amorphous SiO₂, as a mean over its interfaces, is 0.37 eV (36%) under the median of 2 laboratories' measurements."], "members": [{"member": "at a depth of -0.3 Å (O71, which was bonded to one Hf and one Si)", "note": "In HSE06's charge +4 the passivant has left the vacancy's neighbours, and bonds only to O193 and O179. That charge's energies and levels are those of the open vacancy with the passivant beside it. In HSE06's charge +3 the passivant has left the vacancy's neighbours, and bonds only to O193 and O179. That charge's energies and levels are those of the open vacancy with the passivant beside it. With the passivant: In r²SCAN charge +4 lies 1.02 eV lower, by its relaxation alone, once the defect has moved to a site nearby, which isn't counted here. With the passivant: In HSE06 the far atoms' potential fits the model of charge +4 poorly, so its correction is less sure.", "HSE06": 2.28, "HISS": 2.76, "TASK": 1.7, "r²SCAN": 1.46}, {"member": "at a depth of 0.8 Å (O83, which was bonded to two Si and one Hf)", "note": "In HSE06's charge +4 the passivant has left the vacancy's neighbours, and bonds only to O47 and O91. That charge's energies and levels are those of the open vacancy with the passivant beside it. Bare: In r²SCAN charge +2 lies 1.98 eV lower, by its relaxation alone, once the defect has moved to a site nearby, which isn't counted here. With the passivant: In HSE06 the far atoms' potential fits the model of charge +4 poorly, so its correction is less sure.", "HSE06": 1.91, "HISS": 2.37, "TASK": 1.26, "r²SCAN": 1.04}, {"member": "at a depth of 1.5 Å (O44, which was bonded to one Hf and one Si)", "note": "In HSE06's charge +4 the passivant has left the vacancy's neighbours, and bonds only to O114 and O177. That charge's energies and levels are those of the open vacancy with the passivant beside it. With the passivant: In HSE06 these atoms have left their sites in the clean stack, by up to 1.9 Å: in charge +4, O78 and O207; in charge 0, O207. The energies and levels of such a charge include that rearrangement. With the passivant: In HSE06 the far atoms' potential fits the model of charge +4 poorly, so its correction is less sure.", "HSE06": 2.51, "HISS": 3.01, "TASK": 1.68, "r²SCAN": 1.67}, {"member": "at a depth of 5.5 Å (O168, which was bonded to two Si)", "note": "In HSE06's charge +4 the passivant has left the vacancy's neighbours, and bonds only to O165 and O216. That charge's energies and levels are those of the open vacancy with the passivant beside it. In HSE06's charge +3 the passivant has left the vacancy's neighbours, and bonds only to O165 and O216. That charge's energies and levels are those of the open vacancy with the passivant beside it. In HSE06's charge +2 the passivant has left the vacancy's neighbours, and bonds only to O165 and O216. That charge's energies and levels are those of the open vacancy with the passivant beside it. With the passivant: In charge +2 the atoms ended in different forms in HSE06 and r²SCAN, so part of their difference is one of structure.", "HSE06": 0.69, "HISS": 1.19, "r²SCAN": -0.14}]}, {"quantity": "the level +3/+2 with the passivant, in eV over the valence edge of amorphous HfO₂", "methods_and_checks": ["Plane-wave PAW DFT, with waves that fade out about a cutoff of 510 eV and end at 561, the one k-point (¼, ¼, ¼) and 0.01 eV of Gaussian smearing. The meta-GGA r²SCAN and the screened hybrid HSE06 each relaxed all the atoms, at a fixed lattice. The learned potential PET-MAD proposed the forms. Each defect is in its lowest held charge, and a group such as OH is whole unless a note says otherwise. A layer's band edges are calculated apart, in the same functional on a k-mesh, and lined up by the potential at its inner atoms. They are the bulk material's, and lack a thin layer's confinement, though a monolayer's are those of the lone sheet. A crystal's have r²SCAN's shift from spin–orbit coupling, which nothing else has, and a glass's lie in the tails of its bands. Against 10 measured activation energies of H₂'s reaction with dangling bonds and of the H's loss, with zero-point terms, HSE06 was 0.35 eV off on average (16% of their size). That missed our marks, but beat predicting no change between like cases. The others' mean misses were: HISS 0.36 eV (17%), r²SCAN 0.39 eV (18%). At the Si and Ge of a channel, its barriers counted from H₂ in the gas were on average 0.33 eV too low (21%), and its energies to free an H atom 0.48 eV too high (18%). Some of the measured barriers count from H₂ dissolved in the oxide, which could move that first error by 0.1 eV (6%) either way. Those are all in Si, SiGe, SiC or SiO₂, and no other material's, passivant's or step's energy was checked. r²SCAN's anharmonic X–H stretches were on average 2.6% from 12 measured ones, some of them on free surfaces. That failed our check, as it did no better between like cases than predicting no change. Against 10 measured levels of dangling bonds at Si and SiC under SiO₂, HSE06 was 0.58 eV off on average (28% of the gap). That failed our check, as it did no better between like cases than predicting no change. On Si its +1/0 levels were on average 0.31 eV too low (28%), and its 0/−1 levels 0.13 eV too high (12%). On SiC those of a C adatom over a second-layer C, which may not be the measured centre, were 2.01 eV too high (62%). Against 46 measured levels of main-group defects in bulk crystals, placed in the middle of such stacks' channels, HSE06 gave a value for 43, and was 0.13 eV off on average (7% of the gap). That missed our marks, but beat predicting no change between like cases. Against 24 measured levels of transition metals placed likewise, HSE06 was 0.18 eV off on average (13% of the gap). That passed our check. Against 9 measured levels in insulators, which are less surely assigned, HSE06 gave a value for 7, and was 0.54 eV off on average (8% of the insulator's calculated gap), mostly too low. That missed our marks, but beat predicting no change between like cases. Against 36 measured valence offsets at insulators, HSE06 was 0.73 eV off on average (36% of their size), mostly too low. That missed our marks, but beat predicting no change between like cases. HSE06's isotropic hyperfine couplings were a median of 22% from 9 measured ones. That missed our marks, but beat predicting no change between like cases. For amorphous HfO₂ on amorphous SiO₂, the HSE06 barrier for holes from amorphous HfO₂ into amorphous SiO₂, as a mean over its interfaces, is 0.37 eV (36%) under the median of 2 laboratories' measurements."], "members": [{"member": "at a depth of -0.3 Å (O71, which was bonded to one Hf and one Si)", "note": "In HSE06 these two charges are never the lowest together. In HSE06's charge +4 the passivant has left the vacancy's neighbours, and bonds only to O193 and O179. That charge's energies and levels are those of the open vacancy with the passivant beside it. In HSE06's charge +3 the passivant has left the vacancy's neighbours, and bonds only to O193 and O179. That charge's energies and levels are those of the open vacancy with the passivant beside it. With the passivant: In r²SCAN charge +4 lies 1.02 eV lower, by its relaxation alone, once the defect has moved to a site nearby, which isn't counted here. With the passivant: In HSE06 the far atoms' potential fits the model of charge +4 poorly, so its correction is less sure.", "HSE06": 0.29, "HISS": 0.66, "TASK": -0.48, "r²SCAN": -0.56}, {"member": "at a depth of 5.5 Å (O168, which was bonded to two Si)", "note": "In HSE06 these two charges are never the lowest together. In HSE06's charge +4 the passivant has left the vacancy's neighbours, and bonds only to O165 and O216. That charge's energies and levels are those of the open vacancy with the passivant beside it. In HSE06's charge +3 the passivant has left the vacancy's neighbours, and bonds only to O165 and O216. That charge's energies and levels are those of the open vacancy with the passivant beside it. In HSE06's charge +2 the passivant has left the vacancy's neighbours, and bonds only to O165 and O216. That charge's energies and levels are those of the open vacancy with the passivant beside it. With the passivant: In charge +2 the atoms ended in different forms in HSE06 and r²SCAN, so part of their difference is one of structure.", "HSE06": -0.81, "HISS": -0.41, "TASK": -1.19, "r²SCAN": -1.63}], "agreement": {"margin": 0.05, "HISS against HSE06": {"on_each_member's_sign": {"agree": 2, "disagree": 0}, "on_each_pair's_order": {"agree": 1, "disagree": 0}, "mean_difference": 0.385, "mean_absolute_difference_as_percent_of_the_mean_size": 70.0, "mean_absolute_difference_in_changes_between_members_as_percent_of_their_mean_size": 2.7}, "TASK against HSE06": {"on_each_member's_sign": {"agree": 1, "disagree": 1}, "on_each_pair's_order": {"agree": 1, "disagree": 0}, "mean_difference": -0.575, "mean_absolute_difference_as_percent_of_the_mean_size": 104.5, "mean_absolute_difference_in_changes_between_members_as_percent_of_their_mean_size": 35.5}, "r²SCAN against HSE06": {"on_each_member's_sign": {"agree": 1, "disagree": 1}, "on_each_pair's_order": {"agree": 1, "disagree": 0}, "mean_difference": -0.835, "mean_absolute_difference_as_percent_of_the_mean_size": 151.8, "mean_absolute_difference_in_changes_between_members_as_percent_of_their_mean_size": 2.7}}}, {"quantity": "the level +2/+1 with the passivant, in eV over the valence edge of amorphous HfO₂", "methods_and_checks": ["Plane-wave PAW DFT, with waves that fade out about a cutoff of 510 eV and end at 561, the one k-point (¼, ¼, ¼) and 0.01 eV of Gaussian smearing. The meta-GGA r²SCAN and the screened hybrid HSE06 each relaxed all the atoms, at a fixed lattice. The learned potential PET-MAD proposed the forms. Each defect is in its lowest held charge, and a group such as OH is whole unless a note says otherwise. A layer's band edges are calculated apart, in the same functional on a k-mesh, and lined up by the potential at its inner atoms. They are the bulk material's, and lack a thin layer's confinement, though a monolayer's are those of the lone sheet. A crystal's have r²SCAN's shift from spin–orbit coupling, which nothing else has, and a glass's lie in the tails of its bands. Against 10 measured activation energies of H₂'s reaction with dangling bonds and of the H's loss, with zero-point terms, HSE06 was 0.35 eV off on average (16% of their size). That missed our marks, but beat predicting no change between like cases. The others' mean misses were: HISS 0.36 eV (17%), r²SCAN 0.39 eV (18%). At the Si and Ge of a channel, its barriers counted from H₂ in the gas were on average 0.33 eV too low (21%), and its energies to free an H atom 0.48 eV too high (18%). Some of the measured barriers count from H₂ dissolved in the oxide, which could move that first error by 0.1 eV (6%) either way. Those are all in Si, SiGe, SiC or SiO₂, and no other material's, passivant's or step's energy was checked. r²SCAN's anharmonic X–H stretches were on average 2.6% from 12 measured ones, some of them on free surfaces. That failed our check, as it did no better between like cases than predicting no change. Against 10 measured levels of dangling bonds at Si and SiC under SiO₂, HSE06 was 0.58 eV off on average (28% of the gap). That failed our check, as it did no better between like cases than predicting no change. On Si its +1/0 levels were on average 0.31 eV too low (28%), and its 0/−1 levels 0.13 eV too high (12%). On SiC those of a C adatom over a second-layer C, which may not be the measured centre, were 2.01 eV too high (62%). Against 46 measured levels of main-group defects in bulk crystals, placed in the middle of such stacks' channels, HSE06 gave a value for 43, and was 0.13 eV off on average (7% of the gap). That missed our marks, but beat predicting no change between like cases. Against 24 measured levels of transition metals placed likewise, HSE06 was 0.18 eV off on average (13% of the gap). That passed our check. Against 9 measured levels in insulators, which are less surely assigned, HSE06 gave a value for 7, and was 0.54 eV off on average (8% of the insulator's calculated gap), mostly too low. That missed our marks, but beat predicting no change between like cases. Against 36 measured valence offsets at insulators, HSE06 was 0.73 eV off on average (36% of their size), mostly too low. That missed our marks, but beat predicting no change between like cases. HSE06's isotropic hyperfine couplings were a median of 22% from 9 measured ones. That missed our marks, but beat predicting no change between like cases. For amorphous HfO₂ on amorphous SiO₂, the HSE06 barrier for holes from amorphous HfO₂ into amorphous SiO₂, as a mean over its interfaces, is 0.37 eV (36%) under the median of 2 laboratories' measurements."], "members": [{"member": "at a depth of -0.3 Å (O71, which was bonded to one Hf and one Si)", "note": "In HSE06 these two charges are never the lowest together. In HSE06's charge +4 the passivant has left the vacancy's neighbours, and bonds only to O193 and O179. That charge's energies and levels are those of the open vacancy with the passivant beside it. In HSE06's charge +3 the passivant has left the vacancy's neighbours, and bonds only to O193 and O179. That charge's energies and levels are those of the open vacancy with the passivant beside it. With the passivant: In r²SCAN charge +4 lies 1.02 eV lower, by its relaxation alone, once the defect has moved to a site nearby, which isn't counted here. With the passivant: In HSE06 the far atoms' potential fits the model of charge +4 poorly, so its correction is less sure.", "HSE06": 4.35, "HISS": 4.93, "TASK": 4.1, "r²SCAN": 3.56}, {"member": "at a depth of 0.8 Å (O83, which was bonded to two Si and one Hf)", "note": "In HSE06 these two charges are never the lowest together. In HSE06's charge +4 the passivant has left the vacancy's neighbours, and bonds only to O47 and O91. That charge's energies and levels are those of the open vacancy with the passivant beside it. Bare: In r²SCAN charge +2 lies 1.98 eV lower, by its relaxation alone, once the defect has moved to a site nearby, which isn't counted here. With the passivant: In HSE06 the far atoms' potential fits the model of charge +4 poorly, so its correction is less sure.", "HSE06": 4.71, "HISS": 5.32, "TASK": 4.31, "r²SCAN": 3.85}, {"member": "at a depth of 1.5 Å (O44, which was bonded to one Hf and one Si)", "note": "In HSE06 these two charges are never the lowest together. In HSE06's charge +4 the passivant has left the vacancy's neighbours, and bonds only to O114 and O177. That charge's energies and levels are those of the open vacancy with the passivant beside it. With the passivant: In HSE06 these atoms have left their sites in the clean stack, by up to 1.9 Å: in charge +4, O78 and O207; in charge 0, O207. The energies and levels of such a charge include that rearrangement. With the passivant: In HSE06 the far atoms' potential fits the model of charge +4 poorly, so its correction is less sure.", "HSE06": 4.25, "HISS": 4.88, "TASK": 3.53, "r²SCAN": 3.44}, {"member": "at a depth of 5.5 Å (O168, which was bonded to two Si)", "note": "In HSE06 these two charges are never the lowest together. In HSE06's charge +4 the passivant has left the vacancy's neighbours, and bonds only to O165 and O216. That charge's energies and levels are those of the open vacancy with the passivant beside it. In HSE06's charge +3 the passivant has left the vacancy's neighbours, and bonds only to O165 and O216. That charge's energies and levels are those of the open vacancy with the passivant beside it. In HSE06's charge +2 the passivant has left the vacancy's neighbours, and bonds only to O165 and O216. That charge's energies and levels are those of the open vacancy with the passivant beside it. With the passivant: In charge +2 the atoms ended in different forms in HSE06 and r²SCAN, so part of their difference is one of structure.", "HSE06": 4.99, "HISS": 5.59, "TASK": 4.17, "r²SCAN": 4.15}], "agreement": {"margin": 0.05, "HISS against HSE06": {"on_each_member's_sign": {"agree": 4, "disagree": 0}, "on_each_pair's_order": {"agree": 5, "disagree": 0, "too_close_to_tell": 1}, "mean_difference": 0.605, "mean_absolute_difference_as_percent_of_the_mean_size": 13.2, "mean_absolute_difference_in_changes_between_members_as_percent_of_their_mean_size": 6.2}, "TASK against HSE06": {"on_each_member's_sign": {"agree": 4, "disagree": 0}, "on_each_pair's_order": {"agree": 5, "disagree": 1}, "mean_difference": -0.548, "mean_absolute_difference_as_percent_of_the_mean_size": 12.0, "mean_absolute_difference_in_changes_between_members_as_percent_of_their_mean_size": 78.7}, "r²SCAN against HSE06": {"on_each_member's_sign": {"agree": 4, "disagree": 0}, "on_each_pair's_order": {"agree": 6, "disagree": 0}, "mean_difference": -0.825, "mean_absolute_difference_as_percent_of_the_mean_size": 18.0, "mean_absolute_difference_in_changes_between_members_as_percent_of_their_mean_size": 9.3}}}, {"quantity": "the level +2/0 with the passivant, in eV over the valence edge of amorphous HfO₂", "methods_and_checks": ["Plane-wave PAW DFT, with waves that fade out about a cutoff of 510 eV and end at 561, the one k-point (¼, ¼, ¼) and 0.01 eV of Gaussian smearing. The meta-GGA r²SCAN and the screened hybrid HSE06 each relaxed all the atoms, at a fixed lattice. The learned potential PET-MAD proposed the forms. Each defect is in its lowest held charge, and a group such as OH is whole unless a note says otherwise. A layer's band edges are calculated apart, in the same functional on a k-mesh, and lined up by the potential at its inner atoms. They are the bulk material's, and lack a thin layer's confinement, though a monolayer's are those of the lone sheet. A crystal's have r²SCAN's shift from spin–orbit coupling, which nothing else has, and a glass's lie in the tails of its bands. Against 10 measured activation energies of H₂'s reaction with dangling bonds and of the H's loss, with zero-point terms, HSE06 was 0.35 eV off on average (16% of their size). That missed our marks, but beat predicting no change between like cases. The others' mean misses were: HISS 0.36 eV (17%), r²SCAN 0.39 eV (18%). At the Si and Ge of a channel, its barriers counted from H₂ in the gas were on average 0.33 eV too low (21%), and its energies to free an H atom 0.48 eV too high (18%). Some of the measured barriers count from H₂ dissolved in the oxide, which could move that first error by 0.1 eV (6%) either way. Those are all in Si, SiGe, SiC or SiO₂, and no other material's, passivant's or step's energy was checked. r²SCAN's anharmonic X–H stretches were on average 2.6% from 12 measured ones, some of them on free surfaces. That failed our check, as it did no better between like cases than predicting no change. Against 10 measured levels of dangling bonds at Si and SiC under SiO₂, HSE06 was 0.58 eV off on average (28% of the gap). That failed our check, as it did no better between like cases than predicting no change. On Si its +1/0 levels were on average 0.31 eV too low (28%), and its 0/−1 levels 0.13 eV too high (12%). On SiC those of a C adatom over a second-layer C, which may not be the measured centre, were 2.01 eV too high (62%). Against 46 measured levels of main-group defects in bulk crystals, placed in the middle of such stacks' channels, HSE06 gave a value for 43, and was 0.13 eV off on average (7% of the gap). That missed our marks, but beat predicting no change between like cases. Against 24 measured levels of transition metals placed likewise, HSE06 was 0.18 eV off on average (13% of the gap). That passed our check. Against 9 measured levels in insulators, which are less surely assigned, HSE06 gave a value for 7, and was 0.54 eV off on average (8% of the insulator's calculated gap), mostly too low. That missed our marks, but beat predicting no change between like cases. Against 36 measured valence offsets at insulators, HSE06 was 0.73 eV off on average (36% of their size), mostly too low. That missed our marks, but beat predicting no change between like cases. HSE06's isotropic hyperfine couplings were a median of 22% from 9 measured ones. That missed our marks, but beat predicting no change between like cases. For amorphous HfO₂ on amorphous SiO₂, the HSE06 barrier for holes from amorphous HfO₂ into amorphous SiO₂, as a mean over its interfaces, is 0.37 eV (36%) under the median of 2 laboratories' measurements."], "members": [{"member": "at a depth of -0.3 Å (O71, which was bonded to one Hf and one Si)", "note": "In HSE06's charge +4 the passivant has left the vacancy's neighbours, and bonds only to O193 and O179. That charge's energies and levels are those of the open vacancy with the passivant beside it. In HSE06's charge +3 the passivant has left the vacancy's neighbours, and bonds only to O193 and O179. That charge's energies and levels are those of the open vacancy with the passivant beside it. With the passivant: In r²SCAN charge +4 lies 1.02 eV lower, by its relaxation alone, once the defect has moved to a site nearby, which isn't counted here. With the passivant: In HSE06 the far atoms' potential fits the model of charge +4 poorly, so its correction is less sure.", "HSE06": 2.94, "HISS": 3.49, "TASK": 2.29, "r²SCAN": 2.12}, {"member": "at a depth of 0.8 Å (O83, which was bonded to two Si and one Hf)", "note": "In HSE06's charge +4 the passivant has left the vacancy's neighbours, and bonds only to O47 and O91. That charge's energies and levels are those of the open vacancy with the passivant beside it. Bare: In r²SCAN charge +2 lies 1.98 eV lower, by its relaxation alone, once the defect has moved to a site nearby, which isn't counted here. With the passivant: In HSE06 the far atoms' potential fits the model of charge +4 poorly, so its correction is less sure.", "HSE06": 3.02, "HISS": 3.57, "TASK": 2.32, "r²SCAN": 2.22}, {"member": "at a depth of 1.5 Å (O44, which was bonded to one Hf and one Si)", "note": "In HSE06's charge +4 the passivant has left the vacancy's neighbours, and bonds only to O114 and O177. That charge's energies and levels are those of the open vacancy with the passivant beside it. With the passivant: In HSE06 these atoms have left their sites in the clean stack, by up to 1.9 Å: in charge +4, O78 and O207; in charge 0, O207. The energies and levels of such a charge include that rearrangement. With the passivant: In HSE06 the far atoms' potential fits the model of charge +4 poorly, so its correction is less sure.", "HSE06": 3.22, "HISS": 3.78, "TASK": 2.71, "r²SCAN": 2.42}, {"member": "at a depth of 5.5 Å (O168, which was bonded to two Si)", "note": "In HSE06's charge +4 the passivant has left the vacancy's neighbours, and bonds only to O165 and O216. That charge's energies and levels are those of the open vacancy with the passivant beside it. In HSE06's charge +3 the passivant has left the vacancy's neighbours, and bonds only to O165 and O216. That charge's energies and levels are those of the open vacancy with the passivant beside it. In HSE06's charge +2 the passivant has left the vacancy's neighbours, and bonds only to O165 and O216. That charge's energies and levels are those of the open vacancy with the passivant beside it. With the passivant: In charge +2 the atoms ended in different forms in HSE06 and r²SCAN, so part of their difference is one of structure.", "HSE06": 2.77, "HISS": 3.3, "TASK": 1.96, "r²SCAN": 1.97}], "agreement": {"margin": 0.05, "HISS against HSE06": {"on_each_member's_sign": {"agree": 4, "disagree": 0}, "on_each_pair's_order": {"agree": 6, "disagree": 0}, "mean_difference": 0.547, "mean_absolute_difference_as_percent_of_the_mean_size": 18.3, "mean_absolute_difference_in_changes_between_members_as_percent_of_their_mean_size": 6.3}, "TASK against HSE06": {"on_each_member's_sign": {"agree": 4, "disagree": 0}, "on_each_pair's_order": {"agree": 5, "disagree": 0, "too_close_to_tell": 1}, "mean_difference": -0.668, "mean_absolute_difference_as_percent_of_the_mean_size": 22.3, "mean_absolute_difference_in_changes_between_members_as_percent_of_their_mean_size": 66.4}, "r²SCAN against HSE06": {"on_each_member's_sign": {"agree": 4, "disagree": 0}, "on_each_pair's_order": {"agree": 6, "disagree": 0}, "mean_difference": -0.805, "mean_absolute_difference_as_percent_of_the_mean_size": 26.9, "mean_absolute_difference_in_changes_between_members_as_percent_of_their_mean_size": 4.2}}}, {"quantity": "the level +1/0 with the passivant, in eV over the valence edge of amorphous HfO₂", "methods_and_checks": ["Plane-wave PAW DFT, with waves that fade out about a cutoff of 510 eV and end at 561, the one k-point (¼, ¼, ¼) and 0.01 eV of Gaussian smearing. The meta-GGA r²SCAN and the screened hybrid HSE06 each relaxed all the atoms, at a fixed lattice. The learned potential PET-MAD proposed the forms. Each defect is in its lowest held charge, and a group such as OH is whole unless a note says otherwise. A layer's band edges are calculated apart, in the same functional on a k-mesh, and lined up by the potential at its inner atoms. They are the bulk material's, and lack a thin layer's confinement, though a monolayer's are those of the lone sheet. A crystal's have r²SCAN's shift from spin–orbit coupling, which nothing else has, and a glass's lie in the tails of its bands. Against 10 measured activation energies of H₂'s reaction with dangling bonds and of the H's loss, with zero-point terms, HSE06 was 0.35 eV off on average (16% of their size). That missed our marks, but beat predicting no change between like cases. The others' mean misses were: HISS 0.36 eV (17%), r²SCAN 0.39 eV (18%). At the Si and Ge of a channel, its barriers counted from H₂ in the gas were on average 0.33 eV too low (21%), and its energies to free an H atom 0.48 eV too high (18%). Some of the measured barriers count from H₂ dissolved in the oxide, which could move that first error by 0.1 eV (6%) either way. Those are all in Si, SiGe, SiC or SiO₂, and no other material's, passivant's or step's energy was checked. r²SCAN's anharmonic X–H stretches were on average 2.6% from 12 measured ones, some of them on free surfaces. That failed our check, as it did no better between like cases than predicting no change. Against 10 measured levels of dangling bonds at Si and SiC under SiO₂, HSE06 was 0.58 eV off on average (28% of the gap). That failed our check, as it did no better between like cases than predicting no change. On Si its +1/0 levels were on average 0.31 eV too low (28%), and its 0/−1 levels 0.13 eV too high (12%). On SiC those of a C adatom over a second-layer C, which may not be the measured centre, were 2.01 eV too high (62%). Against 46 measured levels of main-group defects in bulk crystals, placed in the middle of such stacks' channels, HSE06 gave a value for 43, and was 0.13 eV off on average (7% of the gap). That missed our marks, but beat predicting no change between like cases. Against 24 measured levels of transition metals placed likewise, HSE06 was 0.18 eV off on average (13% of the gap). That passed our check. Against 9 measured levels in insulators, which are less surely assigned, HSE06 gave a value for 7, and was 0.54 eV off on average (8% of the insulator's calculated gap), mostly too low. That missed our marks, but beat predicting no change between like cases. Against 36 measured valence offsets at insulators, HSE06 was 0.73 eV off on average (36% of their size), mostly too low. That missed our marks, but beat predicting no change between like cases. HSE06's isotropic hyperfine couplings were a median of 22% from 9 measured ones. That missed our marks, but beat predicting no change between like cases. For amorphous HfO₂ on amorphous SiO₂, the HSE06 barrier for holes from amorphous HfO₂ into amorphous SiO₂, as a mean over its interfaces, is 0.37 eV (36%) under the median of 2 laboratories' measurements."], "members": [{"member": "at a depth of -0.3 Å (O71, which was bonded to one Hf and one Si)", "note": "In HSE06 these two charges are never the lowest together. In HSE06's charge +4 the passivant has left the vacancy's neighbours, and bonds only to O193 and O179. That charge's energies and levels are those of the open vacancy with the passivant beside it. In HSE06's charge +3 the passivant has left the vacancy's neighbours, and bonds only to O193 and O179. That charge's energies and levels are those of the open vacancy with the passivant beside it. With the passivant: In r²SCAN charge +4 lies 1.02 eV lower, by its relaxation alone, once the defect has moved to a site nearby, which isn't counted here. With the passivant: In HSE06 the far atoms' potential fits the model of charge +4 poorly, so its correction is less sure.", "HSE06": 1.52, "HISS": 2.05, "TASK": 0.48, "r²SCAN": 0.68}, {"member": "at a depth of 0.8 Å (O83, which was bonded to two Si and one Hf)", "note": "In HSE06 these two charges are never the lowest together. In HSE06's charge +4 the passivant has left the vacancy's neighbours, and bonds only to O47 and O91. That charge's energies and levels are those of the open vacancy with the passivant beside it. Bare: In r²SCAN charge +2 lies 1.98 eV lower, by its relaxation alone, once the defect has moved to a site nearby, which isn't counted here. With the passivant: In HSE06 the far atoms' potential fits the model of charge +4 poorly, so its correction is less sure.", "HSE06": 1.34, "HISS": 1.82, "TASK": 0.32, "r²SCAN": 0.6}, {"member": "at a depth of 1.5 Å (O44, which was bonded to one Hf and one Si)", "note": "In HSE06 these two charges are never the lowest together. In HSE06's charge +4 the passivant has left the vacancy's neighbours, and bonds only to O114 and O177. That charge's energies and levels are those of the open vacancy with the passivant beside it. With the passivant: In HSE06 these atoms have left their sites in the clean stack, by up to 1.9 Å: in charge +4, O78 and O207; in charge 0, O207. The energies and levels of such a charge include that rearrangement. With the passivant: In HSE06 the far atoms' potential fits the model of charge +4 poorly, so its correction is less sure.", "HSE06": 2.18, "HISS": 2.67, "TASK": 1.89, "r²SCAN": 1.41}, {"member": "at a depth of 5.5 Å (O168, which was bonded to two Si)", "note": "In HSE06 these two charges are never the lowest together. In HSE06's charge +4 the passivant has left the vacancy's neighbours, and bonds only to O165 and O216. That charge's energies and levels are those of the open vacancy with the passivant beside it. In HSE06's charge +3 the passivant has left the vacancy's neighbours, and bonds only to O165 and O216. That charge's energies and levels are those of the open vacancy with the passivant beside it. In HSE06's charge +2 the passivant has left the vacancy's neighbours, and bonds only to O165 and O216. That charge's energies and levels are those of the open vacancy with the passivant beside it. With the passivant: In charge +2 the atoms ended in different forms in HSE06 and r²SCAN, so part of their difference is one of structure.", "HSE06": 0.56, "HISS": 1.0, "TASK": -0.26, "r²SCAN": -0.21}], "agreement": {"margin": 0.05, "HISS against HSE06": {"on_each_member's_sign": {"agree": 4, "disagree": 0}, "on_each_pair's_order": {"agree": 6, "disagree": 0}, "mean_difference": 0.485, "mean_absolute_difference_as_percent_of_the_mean_size": 34.6, "mean_absolute_difference_in_changes_between_members_as_percent_of_their_mean_size": 5.6}, "TASK against HSE06": {"on_each_member's_sign": {"agree": 3, "disagree": 1}, "on_each_pair's_order": {"agree": 6, "disagree": 0}, "mean_difference": -0.793, "mean_absolute_difference_as_percent_of_the_mean_size": 56.6, "mean_absolute_difference_in_changes_between_members_as_percent_of_their_mean_size": 48.6}, "r²SCAN against HSE06": {"on_each_member's_sign": {"agree": 3, "disagree": 1}, "on_each_pair's_order": {"agree": 6, "disagree": 0}, "mean_difference": -0.78, "mean_absolute_difference_as_percent_of_the_mean_size": 55.7, "mean_absolute_difference_in_changes_between_members_as_percent_of_their_mean_size": 6.0}}}]}